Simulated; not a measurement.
{"material": "amorphous SiO₂/largely crystalline HfO₂ with an oxide layer of 50% B and 50% Ca", "family": "dipole layers between amorphous silica and largely crystalline hafnia", "design": {"dopant": "Ca", "codopant": "B", "share": 50}, "added_cations_1e14_per_cm2": {"B": 3.63, "Ca": 3.63}, "method": "Learned potentials made this structure. NEP89 quenched the two films, and PET-MAD relaxed them, and then, with every mass set to 25 u, melted the middle of the stack at 5000 K, held it at 3200 K for 4.5 ps, cooled it to 1400 K in 9 ps and then to 100 K, and relaxed it. r²SCAN at 500 eV (PAW, Γ point, dipole correction) then relaxed it for up to 12 steps, towards 0.12 eV/Å. Atoms tagged 0 stayed where the potentials put them, and those tagged 2 moved as one body. The undoped stacks' and crystalline oxides' values were calculated beforehand in the DFT code, with the same PAW files. A threshold shift is the vacuum step of a blank, which is the same stack with a layer of HfO₂, less this stack's.", "check_against_measurements": "This method missed its check: for six elements, differences between mean shifts were 0.32 V off, where 0.25 was allowed and predicting no change gives 0.44. That supports a large change's direction, and not its size. The other quantities are unchecked. No measured shift was compared for B. No measured shift was compared for Ca.", "limits": "There is no silicon channel, gate metal or fixed charge, and the layer was put at the interface by hand. The potentials have no explicit long-range electrostatics. PET-MAD's energies favour large dipoles more than r²SCAN's do, so it probably exaggerates differences between layers. The slab's free faces can set its gap. The melt's height is fixed by an assumed volume for each oxide, which the added thickness mostly repeats.", "note": "This is one small glass. Its step scatters from glass to glass by 0.6 to 1.2 V, depending on the layer, so only the mean of many is a prediction. A state's shares are as the DFT code divides it among the atoms, and another division would give other shares.", "zero_of_the_shifts": "The blank only adds HfO₂ to HfO₂, which should shift nothing, yet its vacuum step lies 0.26 ± 0.05 V from that of the stack with no layer, for an unknown cause. So the zero of these shifts is unsure by about that much, and those from the blank were mostly more negative than the measured ones.", "threshold_shift_of_all_cells_V": {"mean": -0.657, "standard_error": 0.076, "cells": 128, "mean_from_the_stack_with_no_layer": -0.392}, "r2SCAN": {"vacuum_step_hafnia_less_silica_eV": -0.714, "slab_gap_eV": 3.989, "highest_filled_state_shares": {"Si": 0.0, "O": 0.95, "Hf": 0.04, "Ca": 0.01, "B": 0.0}, "lowest_empty_state_shares": {"Si": 0.04, "O": 0.54, "Hf": 0.34, "Ca": 0.05, "B": 0.02}, "threshold_shift_V": -1.591, "largest_force_left_eV_per_angstrom": 0.091, "dopants": {"B": {"effective_coordination_number": 2.9, "oxygen_bond_angstrom": 1.375, "share_of_its_oxygens_on_Si": 0.36, "share_of_its_oxygens_on_Hf": 0.45}, "Ca": {"effective_coordination_number": 4.69, "oxygen_bond_angstrom": 2.337, "share_of_its_oxygens_on_Si": 0.25, "share_of_its_oxygens_on_Hf": 0.69}}, "Si_O_Si_bridges": 45, "oxygens_on_one_Si": 6, "O_O_bonds": 0}, "structure_from_the_learned_potentials": {"cell_angstrom": [10.5, 10.5, 29.0], "elements": "Si O Si Si Si O O Si O O Si O O O O O Si O Si O O O O Si O Si Si O O O O Si O O O Si Si Si O O O Si Si Si Si O Si O O O O O O Si O O Si O O O O O O O O O Si O O Si O O Hf Hf O O O O Hf O Hf O O O O O O O Hf O O O O Hf Hf O O O Hf Hf O O Hf Hf O O O Hf O O O O O O O Hf Hf O Hf O O O O O O O O Hf O Hf O Hf Hf O O Hf O Hf O Hf O Hf Hf O O O O Ca O O Ca B O B O B O Ca O B O Ca", "tags": "000101000001100001110101011000110100001110110110101011000011010011101011212221211122111211212222122122212211221122212211112211121211211221221111111111111111111111", "positions_angstrom": [[4.517, 4.554, 6.345], [3.075, 4.313, 7.038], [4.161, 9.939, 6.362], [8.489, 6.114, 12.867], [8.043, 7.101, 6.428], [4.371, 0.547, 10.394], [4.951, 3.144, 5.689], [3.866, 0.668, 8.843], [1.1, 3.578, 8.705], [8.564, 9.489, 8.794], [5.426, 1.963, 6.706], [6.934, 0.73, 10.061], [8.334, 2.046, 12.189], [9.339, 2.092, 8.433], [1.422, 2.11, 6.598], [8.844, 5.83, 5.831], [1.598, 0.598, 7.179], [4.984, 7.224, 12.042], [5.735, 1.109, 11.122], [6.59, 8.666, 10.416], [9.036, 8.365, 6.49], [4.048, 4.827, 12.562], [6.899, 2.22, 7.271], [1.357, 1.992, 12.582], [2.257, 0.732, 8.657], [6.238, 7.188, 10.984], [7.726, 9.793, 10.11], [7.51, 6.721, 7.926], [4.508, 1.939, 8.06], [8.569, 0.456, 6.537], [0.582, 8.888, 12.494], [10.07, 10.121, 12.231], [5.689, 4.797, 7.452], [10.078, 6.507, 12.608], [2.621, 10.382, 6.143], [6.006, 6.187, 8.224], [9.541, 4.578, 6.547], [8.461, 1.982, 7.052], [2.274, 6.806, 12.089], [5.759, 6.175, 9.81], [8.916, 9.731, 11.197], [9.264, 9.726, 7.326], [4.009, 3.196, 12.411], [0.916, 7.347, 12.819], [1.624, 3.633, 7.152], [0.549, 0.832, 11.763], [7.741, 0.978, 13.262], [5.227, 0.574, 5.891], [7.592, 6.621, 11.623], [0.638, 4.596, 6.288], [0.199, 3.068, 12.969], [5.017, 7.252, 7.504], [9.123, 0.007, 13.535], [3.746, 6.411, 12.695], [9.304, 4.631, 8.18], [4.519, 5.859, 5.354], [5.155, 7.275, 5.877], [0.322, 10.137, 7.371], [7.946, 6.698, 14.228], [6.363, 0.434, 12.508], [6.736, 7.377, 5.493], [3.776, 0.702, 15.354], [4.384, 8.617, 5.456], [4.37, 9.854, 8.002], [8.49, 4.503, 12.831], [9.722, 3.63, 10.619], [9.316, 3.322, 12.15], [8.979, 3.137, 6.03], [3.693, 6.958, 14.291], [10.008, 3.449, 9.066], [5.275, 2.644, 11.523], [7.615, 4.869, 16.44], [3.714, 2.856, 22.126], [1.968, 6.382, 19.533], [8.958, 1.445, 21.64], [3.716, 1.484, 23.6], [1.967, 3.974, 21.823], [7.663, 1.908, 17.581], [0.216, 2.859, 22.121], [9.24, 7.408, 17.99], [5.52, 1.129, 19.526], [1.954, 7.817, 18.15], [5.463, 1.445, 21.64], [3.712, 6.743, 23.571], [3.64, 0.053, 19.605], [0.268, 2.625, 19.962], [7.203, 7.783, 19.857], [1.97, 9.23, 21.812], [5.446, 6.424, 19.492], [7.15, 2.624, 19.961], [7.215, 4.304, 23.644], [0.277, 5.259, 19.62], [3.711, 4.301, 23.646], [0.218, 8.114, 22.092], [5.463, 5.452, 23.21], [8.963, 3.971, 21.829], [7.226, 0.069, 19.693], [3.721, 9.54, 23.63], [8.968, 0.189, 23.218], [0.173, 8.96, 18.406], [5.463, 3.972, 21.834], [0.217, 4.304, 23.638], [7.218, 8.11, 22.096], [3.692, 3.851, 18.475], [0.214, 6.744, 23.564], [5.46, 6.699, 21.618], [7.437, 8.518, 16.291], [8.976, 6.229, 19.583], [5.472, 9.228, 21.815], [1.967, 6.703, 21.614], [2.194, 2.52, 17.989], [4.079, 2.545, 13.898], [7.212, 1.486, 23.601], [0.219, 9.541, 23.63], [0.217, 1.485, 23.591], [8.927, 1.298, 19.221], [3.719, 8.111, 22.093], [7.212, 6.744, 23.572], [6.908, 3.727, 18.179], [3.73, 5.312, 19.898], [8.94, 4.36, 18.255], [10.17, 1.966, 17.618], [8.959, 6.7, 21.614], [7.222, 9.541, 23.635], [7.128, 5.282, 19.61], [3.714, 2.574, 20.062], [0.311, 0.026, 19.64], [1.966, 5.452, 23.202], [8.964, 10.059, 17.984], [7.212, 2.858, 22.127], [5.188, 2.48, 17.961], [7.17, 9.018, 18.184], [8.964, 5.452, 23.204], [0.186, 7.764, 20.038], [3.784, 7.869, 19.956], [5.47, 0.19, 23.219], [1.971, 1.447, 21.638], [0.487, 3.749, 18.099], [8.967, 9.229, 21.812], [1.97, 0.19, 23.216], [5.464, 10.209, 17.882], [1.924, 1.245, 19.523], [3.746, 9.019, 18.284], [5.276, 5.02, 17.836], [1.318, 7.298, 14.421], [2.112, 10.164, 17.465], [5.328, 7.679, 17.872], [6.241, 6.703, 15.813], [0.406, 9.229, 16.171], [2.772, 8.616, 15.774], [9.229, 0.771, 16.019], [8.899, 4.735, 16.854], [2.575, 2.719, 11.769], [3.287, 1.48, 14.438], [7.445, 1.456, 14.732], [1.74, 9.406, 16.369], [2.138, 5.04, 17.902], [9.475, 7.393, 15.707], [10.121, 4.876, 16.34], [2.594, 7.614, 14.856], [1.981, 1.337, 13.924], [5.743, 1.191, 16.113]]}, "structure_after_r2SCAN": {"cell_angstrom": [10.5, 10.5, 29.0], "elements": "Si O Si Si Si O O Si O O Si O O O O O Si O Si O O O O Si O Si Si O O O O Si O O O Si Si Si O O O Si Si Si Si O Si O O O O O O Si O O Si O O O O O O O O O Si O O Si O O Hf Hf O O O O Hf O Hf O O O O O O O Hf O O O O Hf Hf O O O Hf Hf O O Hf Hf O O O Hf O O O O O O O Hf Hf O Hf O O O O O O O O Hf O Hf O Hf Hf O O Hf O Hf O Hf O Hf Hf O O O O Ca O O Ca B O B O B O Ca O B O Ca", "tags": "000101000001100001110101011000110100001110110110101011000011010011101011212221211122111211212222122122212211221122212211112211121211211221221111111111111111111111", "positions_angstrom": [[4.517, 4.554, 6.345], [3.075, 4.313, 7.038], [4.161, 9.939, 6.362], [8.535, 6.126, 12.898], [8.043, 7.101, 6.428], [4.382, 0.547, 10.39], [4.951, 3.144, 5.689], [3.866, 0.668, 8.843], [1.1, 3.578, 8.705], [8.564, 9.489, 8.794], [5.426, 1.963, 6.706], [6.945, 0.751, 10.076], [8.343, 2.038, 12.265], [9.339, 2.092, 8.433], [1.422, 2.11, 6.598], [8.844, 5.83, 5.831], [1.598, 0.598, 7.179], [5.024, 7.223, 12.042], [5.743, 1.105, 11.145], [6.612, 8.688, 10.428], [9.036, 8.365, 6.49], [4.07, 4.832, 12.577], [6.899, 2.22, 7.271], [1.357, 2.031, 12.674], [2.257, 0.732, 8.657], [6.286, 7.206, 10.998], [7.745, 9.817, 10.121], [7.51, 6.721, 7.926], [4.508, 1.939, 8.06], [8.569, 0.456, 6.537], [0.571, 8.862, 12.499], [10.079, 10.117, 12.271], [5.689, 4.797, 7.452], [10.14, 6.451, 12.636], [2.621, 10.382, 6.143], [6.006, 6.187, 8.224], [9.541, 4.578, 6.547], [8.461, 1.982, 7.052], [2.32, 6.83, 12.102], [5.812, 6.187, 9.818], [8.959, 9.786, 11.18], [9.264, 9.726, 7.326], [4.022, 3.201, 12.458], [0.954, 7.336, 12.842], [1.624, 3.633, 7.152], [0.58, 0.835, 11.877], [7.746, 0.949, 13.318], [5.227, 0.574, 5.891], [7.647, 6.691, 11.664], [0.638, 4.596, 6.288], [0.191, 3.119, 12.99], [5.017, 7.252, 7.504], [9.112, -0.043, 13.564], [3.789, 6.42, 12.706], [9.304, 4.631, 8.18], [4.519, 5.859, 5.354], [5.155, 7.275, 5.877], [0.322, 10.137, 7.371], [8.034, 6.687, 14.286], [6.376, 0.422, 12.523], [6.736, 7.377, 5.493], [3.78, 0.759, 15.443], [4.384, 8.617, 5.456], [4.37, 9.854, 8.002], [8.455, 4.517, 12.794], [9.706, 3.597, 10.62], [9.304, 3.325, 12.165], [8.979, 3.137, 6.03], [3.741, 6.949, 14.301], [10.008, 3.449, 9.066], [5.274, 2.631, 11.559], [7.726, 4.88, 16.576], [3.825, 2.761, 22.251], [2.071, 6.308, 19.655], [9.068, 1.35, 21.766], [3.827, 1.388, 23.726], [2.077, 3.879, 21.949], [7.757, 1.851, 17.665], [0.326, 2.764, 22.246], [9.298, 7.368, 18.118], [5.624, 1.052, 19.646], [2.064, 7.752, 18.279], [5.573, 1.35, 21.765], [3.822, 6.648, 23.696], [3.746, -0.024, 19.729], [0.359, 2.54, 20.072], [7.312, 7.702, 19.988], [2.08, 9.135, 21.937], [5.556, 6.346, 19.62], [7.274, 2.541, 20.066], [7.325, 4.209, 23.77], [0.382, 5.185, 19.747], [3.822, 4.206, 23.771], [0.328, 8.019, 22.217], [5.573, 5.357, 23.335], [9.074, 3.876, 21.954], [7.334, -0.006, 19.795], [3.831, 9.445, 23.755], [9.078, 0.094, 23.343], [0.272, 8.898, 18.524], [5.573, 3.876, 21.959], [0.327, 4.209, 23.764], [7.328, 8.015, 22.222], [3.798, 3.789, 18.61], [0.324, 6.648, 23.689], [5.571, 6.604, 21.743], [7.538, 8.498, 16.389], [9.075, 6.16, 19.713], [5.582, 9.133, 21.94], [2.077, 6.608, 21.739], [2.294, 2.46, 18.134], [4.102, 2.577, 13.95], [7.322, 1.391, 23.727], [0.329, 9.446, 23.755], [0.327, 1.39, 23.716], [9.04, 1.238, 19.33], [3.829, 8.016, 22.219], [7.322, 6.649, 23.698], [7.015, 3.663, 18.3], [3.837, 5.234, 20.034], [9.044, 4.307, 18.381], [10.266, 1.923, 17.714], [9.069, 6.605, 21.74], [7.332, 9.446, 23.761], [7.228, 5.199, 19.752], [3.827, 2.494, 20.184], [0.432, -0.046, 19.752], [2.077, 5.357, 23.328], [9.076, 10.016, 18.097], [7.322, 2.762, 22.252], [5.293, 2.411, 18.088], [7.294, 8.944, 18.308], [9.075, 5.356, 23.33], [0.284, 7.683, 20.15], [3.904, 7.785, 20.074], [5.58, 0.094, 23.344], [2.081, 1.352, 21.764], [0.593, 3.691, 18.222], [9.077, 9.134, 21.938], [2.08, 0.094, 23.341], [5.568, 10.143, 18.002], [2.037, 1.176, 19.656], [3.861, 8.943, 18.421], [5.381, 4.956, 17.962], [1.373, 7.318, 14.438], [2.23, 10.08, 17.576], [5.456, 7.613, 17.992], [6.334, 6.683, 15.922], [0.5, 9.15, 16.302], [2.853, 8.556, 15.841], [9.259, 0.746, 16.139], [9.006, 4.72, 16.992], [2.582, 2.716, 11.837], [3.295, 1.546, 14.534], [7.449, 1.388, 14.797], [1.837, 9.332, 16.487], [2.248, 4.983, 18.028], [9.545, 7.338, 15.82], [10.222, 4.873, 16.467], [2.654, 7.605, 14.881], [1.969, 1.452, 14.053], [5.783, 1.108, 16.233]]}, "run_times": ["melt and quench of 2 cells with the learned potential PET-MAD, 64 runs (162 atoms): 2,116 to 6,489 s each on 4 vCPUs (AMD EPYC, Intel Xeon).", "r²SCAN relaxation, 128 runs (162 atoms): 113 to 1,052 s each on 16 vCPUs (AMD EPYC, Intel Xeon).", "HSE06 single point, 4 runs (162 atoms): 430 to 796 s each on 16 vCPUs (AMD EPYC, Intel Xeon)."]}